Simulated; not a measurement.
{"formula": "Hf7P4", "space_group": "C2/m", "property": "Bader charges", "method": {"name": "r²SCAN, with Bader's analysis of the density", "program": "our DFT code", "known_error": "In our tests on over 100 crystals, our DFT code's and VASP's mean charges of an element differed by 0.01 e in the median, and by about 0.3 e at most, in perchlorates, where our DFT code's match a calculation with all the electrons."}, "notes": ["Sites are numbered by element in the order of the structure's list, and are given only where an element's atoms differ by 0.05 e or more.", "A Bader charge is not an oxidation state: in a salt it's usually smaller, and in an alloy it also counts how the atoms share the space.", "Our own script averages the atoms' charges, and gives any maximum of the density on a bond between two like atoms of a non-metal or metalloid to those atoms.", "Electrons between the atoms, as in an electride, count as an atom's unless the density has a maximum there.", "The values leave out spin–orbit coupling."], "caution": "The crystal's structure or ground state is in some doubt; see the notes after the results.", "values": {"mean_charges_e": {"Hf": 1.11, "P": -1.95}, "charges_of_unlike_sites_e": {"Hf1": 0.89, "Hf2": 0.88, "Hf3": 1.3, "Hf4": 1.22, "Hf5": 0.8, "Hf6": 1.28, "Hf7": 1.22, "Hf8": 1.1, "P1": -1.9, "P2": -2.01, "P3": -1.92, "P4": -1.97}, "mean_basin_volumes_Å3": {"Hf": 15.8, "P": 21.3}}, "structure": {"cell": {"a": 15.743, "b": 3.526, "c": 14.601, "beta": 104.49}, "sites": [["Hf", "2a", 0, 0, 0], ["Hf", "2d", 0, 0.5, 0.5], ["Hf", "4i", 0.0042, 0, 0.6695], ["Hf", "4i", 0.1757, 0, 0.5398], ["Hf", "4i", 0.1977, 0, 0.3122], ["Hf", "4i", 0.2053, 0, 0.7977], ["Hf", "4i", 0.3391, 0, 0.0284], ["Hf", "4i", 0.4307, 0, 0.8296], ["P", "4i", 0.0632, 0, 0.8525], ["P", "4i", 0.1762, 0, 0.1124], ["P", "4i", 0.3704, 0, 0.3393], ["P", "4i", 0.3769, 0, 0.6027]], "relaxed_in": "r²SCAN", "starting_structure": "a calculated one from the Materials Project"}, "ground_state": {"method": "r²SCAN", "program": "our DFT code", "energy_above_hull_meV_per_atom": 9, "magnetic_order": "ferromagnetic", "kind_of_order_is_decided_in_this_method": false}, "notes_on_the_results": {"notes": ["The remaining notes are on the crystal's structure and ground state.", "The magnetic order is undecided, since a rougher run with opposed spins, which are slight within the atomic spheres, ended near or below parallel spins and wasn't followed up. DFT often gives a metal weak moments that the real one lacks, so this one's may not be real.", "The moments vanish in a run with spin–orbit coupling, so the magnetic order that is given may exist only without it."]}, "run_times": {"this_property": ["Our DFT code, r²SCAN single point with Bader charges (22 atoms, 300 k-points, spin-polarised): 4.6 min on 16 vCPUs (AMD EPYC)."]}}